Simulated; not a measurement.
{"formula": "CoAs2O6", "space_group": "P-31m", "property": "pair of antisites", "of": {"defect": "As and Co on each other's sites", "charge": 0}, "method": {"name": "r²SCAN+U (U = 2.3 eV on Co) supercell, relaxed in a fixed cell", "program": "dft", "known_error": "It wasn't checked against measurement; in our tests larger cells changed it by up to 0.52 eV, and may change it by more where the two atoms aren't neighbours or leave their sites."}, "notes": ["Two nearby atoms of unlike elements, from among As and Co, were exchanged in an antiferromagnetic supercell of 126 atoms that repeats every 10.2 Å, and all atoms were relaxed in the fixed cell.", "Only the neutral defect was calculated, though in a crystal with a gap a charged one may cost less.", "The remaining notes are on the crystal's structure and ground state.", "In our tests on oxides, the gap in r²SCAN with a U missed measured ones by 0.5 eV on average, and was about as often too wide as too narrow.", "r²SCAN+U can choose the wrong magnetic order, or give one to a crystal that really has none."], "caution": "Some of these results are doubtful; see the notes after them.", "structure": {"cell": {"a": 4.789, "c": 4.503}, "sites": [["Co", "1a", 0, 0, 0], ["As", "2d", "1/3", "2/3", 0.5], ["O", "6k", 0.3638, 0, 0.276]], "relaxed_in": "r²SCAN+U (U = 2.3 eV on Co)", "starting_structure": "a calculated one from the Materials Project"}, "values": {"energy_to_exchange_two_nearby_atoms_eV": 4.3}, "ground_state": {"method": "r²SCAN+U", "program": "dft", "energy_above_hull_meV_per_atom": 0, "magnetic_order": "antiferromagnetic"}, "notes_on_the_results": {"notes": ["The pair is As–Co (3.57 Å), whose exchange takes 4.30 eV.", "The mean distance to the atoms that were nearest to each site goes from 1.83 to 1.91 Å with Co on As's site (6 O, which end at 1.83 to 2.12 Å) and from 2.14 to 2.17 Å with As on Co's site (6 O, which end at 1.80 to 2.45 Å). Those atoms are each site's nearest before the swap, and needn't be so afterwards.", "The exchanged atoms' moments: Co +2.3 μB, against +2.7 on its own site. Each is counted in a sphere whose size follows the atom's shortest bond, so part of a change can come from that. The crystal's gap in r²SCAN+U is 3.16 eV, and the swap leaves 2.0 electrons in it, about 0.4 eV above the valence band, and 3.0 empty states in it, about 1.6 eV above the valence band. Further empty levels lie down to about 0.3 eV under the conduction band, and further filled levels lie up to about 0.2 eV above the valence band.", "With a U, electrons can settle in several states. Those beside the swap weren't fully searched, and no start moved an electron between atoms, so a lower state may have been missed.", "A learned potential (PET-OMat) gave DFT its first guess, and found no other low minimum by pushing the atoms around this pair, leaving aside any in which it goes back."]}, "run_times": {"this_property": ["The learned potential PET-OMat, relaxations of a supercell with an antisite pair (126 atoms, 1 defect position): 1.8 min on 16 vCPUs (AMD EPYC).", "r²SCAN+U relaxation in a fixed cell (126 atoms, 8 k-points, spin-polarised, 9 steps): 13 s on one H100 GPU.", "r²SCAN+U relaxation in a fixed cell (126 atoms, 8 k-points, spin-polarised, 5 steps): 3.1 min on 16 vCPUs (AMD EPYC).", "r²SCAN+U single point, 2 runs (126 atoms, spin-polarised): 2.3 min (8 k-points) and 2.9 min (12 k-points) on 16 vCPUs (AMD EPYC).", "r²SCAN+U single point, 2 runs (18 atoms, spin-polarised): 22 s (56 k-points) and 33 s (84 k-points) on 4 vCPUs (Intel Xeon 6975P-C).", "Together these used 2.7 vCPU-hours and 13 s of an H100.", "Its runs, timed or not, include those on the perfect crystal."]}}